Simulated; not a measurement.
{"formula": "ZnAs2", "space_group": "P2_1/c", "property": "relaxed structure and ground state", "method": {"name": "PBEsol", "program": "dft", "in_general": "The crystal is relaxed with density functional theory in a plane-wave PAW code, using PBEsol, a GGA functional, with spin. DFT starts from a learned potential's guess (PET-MAD or PET-OMat) where that lies near the starting structure, and from the starting structure too where the guess goes far. A few collinear magnetic orders are tried wherever a moment survives, and the relaxation keeps the starting symmetry unless such an order lowers it. All this is at 0 K, for perfectly ordered crystals, without zero-point energy, spin–orbit coupling, a Hubbard U or long-range dispersion forces."}, "structure": {"cell": {"a": 9.223, "b": 7.654, "c": 7.989, "beta": 102.53}, "sites": [["Zn", "4e", 0.0818, 0.2494, 0.3947], ["Zn", "4e", 0.3887, 0.6005, 0.2232], ["As", "4e", 0.0658, 0.7441, 0.8921], ["As", "4e", 0.238, 0.512, 0.4318], ["As", "4e", 0.2437, 0.5073, 0.9377], ["As", "4e", 0.386, 0.5765, 0.7197]], "relaxed_in": "PBEsol", "starting_structure": "a measured one from the Crystallography Open Database", "before_relaxation": {"space_group": "P2_1/c", "cell": {"a": 9.287, "b": 7.691, "c": 8.01, "beta": 102.28}, "sites": [["Zn", "4e", 0.0809, 0.2479, 0.3957], ["Zn", "4e", 0.3925, 0.5963, 0.2207], ["As", "4e", 0.0691, 0.7468, 0.8919], ["As", "4e", 0.2401, 0.513, 0.4345], ["As", "4e", 0.2414, 0.5082, 0.9368], ["As", "4e", 0.3803, 0.5776, 0.7226]]}}, "values": {"volume_Å3_per_atom": 22.94, "density_g_per_cm3": 5.19, "formation_energy_eV_per_atom": -0.107, "band_gap_eV": 0.24, "least_direct_gap_eV": 0.24, "magnetic_order": "none"}, "measured": ["Measured at an unlisted temperature: a = 9.287 Å, b = 7.691 Å, c = 8.010 Å and β = 102.28° (Fleet, Acta Crystallographica B 30, 122, 1974; COD 2106677). The relaxed volume is 1.5% smaller. In the measured cell, the relaxed fractional coordinates put every atom within 0.07 Å of its measured place."], "notes_on_the_results": {"notes": ["Relaxed ZnAs₂: space group P2_1/c, 24 atoms in the primitive cell, 22.94 Å³ per atom, 5.19 g/cm³", "Neighbours: Zn1 has 4 As (2 at 2.40 and 2 at 2.45 Å) [ZnAs₄ tetrahedron]. Zn2 has 4 As at 2.44 to 2.49 Å [ZnAs₄ tetrahedron, angles 106 to 124°]. As1 has 2 Zn at 2.40 Å and 2 As at 2.42 and 2.43 Å. As2 has 2 As at 2.43 and 2.46 Å and 2 Zn at 2.45 and 2.48 Å. As3 has 2 As at 2.42 and 2.45 Å and 2 Zn at 2.45 and 2.49 Å. As4 has 2 Zn at 2.44 and 2.47 Å and 2 As at 2.45 and 2.46 Å. The shortest Zn–Zn distance is 3.99 Å.", "Formation energy: −0.107 eV per atom, from hcp Zn (space group P6_3/mmc) and grey As (space group R-3m).", "Magnetism: no moments survive from a start with parallel spins.", "Band gap (PBEsol): 0.24 eV, direct, at Γ."]}, "run_times": {"this_calculation": ["The learned potential PET-MAD, first guess at the structure, which DFT may not use (24 atoms): 23 s on 4 vCPUs (AMD EPYC).", "PBEsol single point, 3 runs (24 atoms): from 11 s (24 k-points, light settings) to 24 s (3×3×3 k-mesh, spin-polarised) on 4 vCPUs (AMD EPYC), summing to 55 s.", "PBEsol single point, 2 runs (24 atoms): 18 s (80 k-points) and 23 s (96 k-points) on 16 vCPUs (AMD EPYC).", "PBEsol relaxation (24 atoms, 36 k-points, 6 steps): 27 s on 16 vCPUs (Intel Xeon).", "PBEsol single point with band energies (24 atoms, 40 k-points, bands at 99 k-points): 34 s on 16 vCPUs (Intel Xeon).", "PBEsol single point with band energies (24 atoms, 40 k-points, bands at 5 k-points): 18 s on 4 vCPUs (AMD EPYC).", "Together these used 34 vCPU-minutes."]}}